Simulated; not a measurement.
{"material": "amorphous Nb₀.₇Si₀.₃O₁.₇₁N₀.₄₃ on GaN", "family": "amorphous insulators on GaN and silicon carbide", "design": {"channel": "GaN", "host": "Nb", "guest": "Si", "share": 0.3, "nitrogen": 0.2}, "what": "one periodic stack of amorphous Nb₀.₇Si₀.₃O₁.₇₁N₀.₄₃ and GaN(0001), with two interfaces", "formula": "Ga120Nb25H18N137O68Si11", "method": "Quenched from the melt with the learned potential PET-MAD, and partly relaxed in r²SCAN with the channel's inner planes held. The barriers use this stack's line-up, HSE06 edges for the channel, and dielectric-dependent PBE0 edges for the vibrating glass. The channel is two mirrored halves, whose backs are capped with hydrogen and face each other across a gap.", "check_against_measurements": {"summary": "Barriers for holes were compared with 18 photoemission values from three groups, mostly of simple oxides on GaN. A change of insulator within one group's values was 0.63 eV off, against 1.03 eV for predicting no change, but among the metal oxides alone it was hardly better than predicting no change. Barriers for electrons failed the same check (1.6 eV off, no better than no change), and oxynitrides, the interface's own dipole and the other properties are unchecked.", "properties": {"barrier for holes": {"bar": "missed, with an error in a change of 0.63 eV, where 0.5 was allowed and predicting no change gives 1.03", "least_change_taken_as_resolved": "0.65 eV"}}, "failed": {"barrier for electrons": "an error in a change of 1.63 eV, against a bar of 0.50 and 1.60 for predicting no change"}}, "known_limit": "Against 12 measured cases on GaN and SiC, ten of this method's conduction edges were within about 0.8 eV, as often high as low. MgO's was about 3 eV too low, and that of an oxide of Al and Ti 1.5 eV too high. So a change in the barrier for electrons between insulators was no better than predicting none.", "caveats": ["By our own rule, a cell is partly crystallised if its cations' strongest Bragg peak is over half a perfect crystal's. Glassy ones have 0.15 to 0.4 of it, and some lie between.", "The hybrid's gaps of these glasses can miss those of real films by about 2 eV either way. Silica's is 9.9 eV against a measured 8.9 (Afanas'ev and Stesmans, 2000), and MgO's barriers on GaN are 2.3 eV for holes and 0.1 for electrons, against a measured 1.2 and 2.8 (Supardan and colleagues, 2019)."], "quench_ps": 13.8, "partly_crystallised": false, "strongest_bragg_peak_of_the_cations": 0.192, "barriers_ev": {"electrons": 0.399, "holes": 0.944}, "r2scan_gap_at_one_k_point_ev": 1.483, "largest_force_left_ev_angstrom": 0.405, "structure_from_learned_potential": {"lattice_angstrom": [[9.567, 5.524, 0.0], [-9.567, 5.524, 0.0], [0.0, 0.0, 48.318]], "sites_fractional": [["Ga", 0.0003, 0.5226, 0.5838], ["Ga", 0.1712, 0.8401, 0.5808], ["Ga", 0.0013, 0.005, 0.5832], ["Ga", 0.1577, 0.3295, 0.5823], ["Ga", 0.3631, 0.6643, 0.5836], ["Ga", 0.3394, 0.1772, 0.5819], ["Ga", 0.4934, 0.5098, 0.5794], ["Ga", 0.6726, 0.8468, 0.5788], ["Ga", 0.4959, 0.9957, 0.5791], ["Ga", 0.6642, 0.3389, 0.5797], ["Ga", 0.8213, 0.6668, 0.5785], ["Ga", 0.8269, 0.174, 0.5825], ["N", 0.1806, 0.6742, 0.5712], ["N", 0.3337, 0.0079, 0.5675], ["N", 0.1676, 0.1664, 0.5687], ["N", 0.3166, 0.4887, 0.5656], ["N", 0.5033, 0.8364, 0.5658], ["N", 0.499, 0.3435, 0.5672], ["N", 0.6659, 0.6751, 0.5646], ["N", 0.8423, 0.0151, 0.568], ["N", 0.6596, 0.1683, 0.5674], ["N", 0.832, 0.5051, 0.5671], ["N", 0.998, 0.8349, 0.5692], ["N", 0.9944, 0.3449, 0.5708], ["Ga", 0.1696, 0.667, 0.5288], ["Ga", 0.3333, 0.0014, 0.527], ["Ga", 0.1671, 0.1669, 0.5278], ["Ga", 0.3308, 0.4986, 0.5266], ["Ga", 0.4996, 0.8324, 0.5263], ["Ga", 0.4993, 0.3347, 0.527], ["Ga", 0.6663, 0.6673, 0.5257], ["Ga", 0.8352, 0.0024, 0.5274], ["Ga", 0.666, 0.1666, 0.527], ["Ga", 0.8339, 0.5005, 0.5268], ["Ga", 0.9998, 0.8341, 0.5276], ["Ga", 0.9997, 0.3356, 0.5286], ["N", 0.0, 0.5, 0.5137], ["N", 0.1667, 0.8333, 0.5137], ["N", 0.0, 0.0, 0.5137], ["N", 0.1667, 0.3333, 0.5137], ["N", 0.3333, 0.6667, 0.5137], ["N", 0.3333, 0.1667, 0.5137], ["N", 0.5, 0.5, 0.5137], ["N", 0.6667, 0.8333, 0.5137], ["N", 0.5, 0.0, 0.5137], ["N", 0.6667, 0.3333, 0.5137], ["N", 0.8333, 0.6667, 0.5137], ["N", 0.8333, 0.1667, 0.5137], ["Ga", 0.0, 0.5, 0.4732], ["Ga", 0.1667, 0.8333, 0.4732], ["Ga", 0.0, 0.0, 0.4732], ["Ga", 0.1667, 0.3333, 0.4732], ["Ga", 0.3333, 0.6667, 0.4732], ["Ga", 0.3333, 0.1667, 0.4732], ["Ga", 0.5, 0.5, 0.4732], ["Ga", 0.6667, 0.8333, 0.4732], ["Ga", 0.5, 0.0, 0.4732], ["Ga", 0.6667, 0.3333, 0.4732], ["Ga", 0.8333, 0.6667, 0.4732], ["Ga", 0.8333, 0.1667, 0.4732], ["N", 0.1667, 0.6667, 0.4599], ["N", 0.3333, 1.0, 0.4599], ["N", 0.1667, 0.1667, 0.4599], ["N", 0.3333, 0.5, 0.4599], ["N", 0.5, 0.8333, 0.4599], ["N", 0.5, 0.3333, 0.4599], ["N", 0.6667, 0.6667, 0.4599], ["N", 0.8333, 1.0, 0.4599], ["N", 0.6667, 0.1667, 0.4599], ["N", 0.8333, 0.5, 0.4599], ["N", 0.0, 0.8333, 0.4599], ["N", 1.0, 0.3333, 0.4599], ["Ga", 0.1667, 0.6667, 0.4194], ["Ga", 0.3333, 1.0, 0.4194], ["Ga", 0.1667, 0.1667, 0.4194], ["Ga", 0.3333, 0.5, 0.4194], ["Ga", 0.5, 0.8333, 0.4194], ["Ga", 0.5, 0.3333, 0.4194], ["Ga", 0.6667, 0.6667, 0.4194], ["Ga", 0.8333, 1.0, 0.4194], ["Ga", 0.6667, 0.1667, 0.4194], ["Ga", 0.8333, 0.5, 0.4194], ["Ga", 0.0, 0.8333, 0.4194], ["Ga", 1.0, 0.3333, 0.4194], ["N", 0.0, 0.5, 0.4062], ["N", 0.1667, 0.8333, 0.4062], ["N", 0.0, 0.0, 0.4062], ["N", 0.1667, 0.3333, 0.4062], ["N", 0.3333, 0.6667, 0.4062], ["N", 0.3333, 0.1667, 0.4062], ["N", 0.5, 0.5, 0.4062], ["N", 0.6667, 0.8333, 0.4062], ["N", 0.5, 0.0, 0.4062], ["N", 0.6667, 0.3333, 0.4062], ["N", 0.8333, 0.6667, 0.4062], ["N", 0.8333, 0.1667, 0.4062], ["Ga", 0.0, 0.5, 0.3657], ["Ga", 0.1667, 0.8333, 0.3657], ["Ga", 0.0, 0.0, 0.3657], ["Ga", 0.1667, 0.3333, 0.3657], ["Ga", 0.3333, 0.6667, 0.3657], ["Ga", 0.3333, 0.1667, 0.3657], ["Ga", 0.5, 0.5, 0.3657], ["Ga", 0.6667, 0.8333, 0.3657], ["Ga", 0.5, 0.0, 0.3657], ["Ga", 0.6667, 0.3333, 0.3657], ["Ga", 0.8333, 0.6667, 0.3657], ["Ga", 0.8333, 0.1667, 0.3657], ["N", 0.1667, 0.6667, 0.3524], ["N", 0.3333, 1.0, 0.3524], ["N", 0.1667, 0.1667, 0.3524], ["N", 0.3333, 0.5, 0.3524], ["N", 0.5, 0.8333, 0.3524], ["N", 0.5, 0.3333, 0.3524], ["N", 0.6667, 0.6667, 0.3524], ["N", 0.8333, 1.0, 0.3524], ["N", 0.6667, 0.1667, 0.3524], ["N", 0.8333, 0.5, 0.3524], ["N", 0.0, 0.8333, 0.3524], ["N", 1.0, 0.3333, 0.3524], ["H", 0.3333, 1.0, 0.3313], ["H", 0.1667, 0.1667, 0.3313], ["H", 0.3333, 0.5, 0.3313], ["H", 0.5, 0.8333, 0.3313], ["H", 0.6667, 0.6667, 0.3313], ["H", 0.6667, 0.1667, 0.3313], ["H", 0.8333, 0.5, 0.3313], ["H", 0.0, 0.8333, 0.3313], ["H", 1.0, 0.3333, 0.3313], ["Ga", 0.9959, 0.5007, 0.999], ["Ga", 0.1619, 0.833, 0.9986], ["Ga", 0.9981, 0.9974, 0.9978], ["Ga", 0.1631, 0.3318, 0.0013], ["Ga", 0.3301, 0.6688, 0.0025], ["Ga", 0.3325, 0.1694, 0.9985], ["Ga", 0.4958, 0.5022, 0.0014], ["Ga", 0.6665, 0.836, 0.0013], ["Ga", 0.4952, 0.9988, 0.0001], ["Ga", 0.6629, 0.3307, 0.9996], ["Ga", 0.8251, 0.6626, 0.9978], ["Ga", 0.8263, 0.1647, 0.0], ["N", 0.1616, 0.6681, 0.013], ["N", 0.3267, 0.0001, 0.0125], ["N", 0.1631, 0.1639, 0.0123], ["N", 0.3287, 0.4998, 0.0145], ["N", 0.4983, 0.8341, 0.0137], ["N", 0.4981, 0.3351, 0.0126], ["N", 0.664, 0.667, 0.0139], ["N", 0.8358, 0.0028, 0.0134], ["N", 0.6626, 0.1659, 0.0137], ["N", 0.8283, 0.4992, 0.013], ["N", 0.9932, 0.8296, 0.0117], ["N", 0.9952, 0.3327, 0.0124], ["Ga", 0.1651, 0.667, 0.0536], ["Ga", 0.3322, 0.0, 0.0531], ["Ga", 0.1661, 0.1655, 0.0532], ["Ga", 0.3331, 0.4999, 0.0544], ["Ga", 0.5004, 0.834, 0.0541], ["Ga", 0.5001, 0.3333, 0.0534], ["Ga", 0.6672, 0.6667, 0.0539], ["Ga", 0.8347, 0.0008, 0.0536], ["Ga", 0.6665, 0.1669, 0.0538], ["Ga", 0.8325, 0.5002, 0.0532], ["Ga", 0.9986, 0.8326, 0.0527], ["Ga", 0.999, 0.3334, 0.0534], ["N", 0.0, 0.5, 0.067], ["N", 0.1667, 0.8333, 0.067], ["N", 0.0, 0.0, 0.067], ["N", 0.1667, 0.3333, 0.067], ["N", 0.3333, 0.6667, 0.067], ["N", 0.3333, 0.1667, 0.067], ["N", 0.5, 0.5, 0.067], ["N", 0.6667, 0.8333, 0.067], ["N", 0.5, 0.0, 0.067], ["N", 0.6667, 0.3333, 0.067], ["N", 0.8333, 0.6667, 0.067], ["N", 0.8333, 0.1667, 0.067], ["Ga", 0.0, 0.5, 0.1075], ["Ga", 0.1667, 0.8333, 0.1075], ["Ga", 0.0, 0.0, 0.1075], ["Ga", 0.1667, 0.3333, 0.1075], ["Ga", 0.3333, 0.6667, 0.1075], ["Ga", 0.3333, 0.1667, 0.1075], ["Ga", 0.5, 0.5, 0.1075], ["Ga", 0.6667, 0.8333, 0.1075], ["Ga", 0.5, 0.0, 0.1075], ["Ga", 0.6667, 0.3333, 0.1075], ["Ga", 0.8333, 0.6667, 0.1075], ["Ga", 0.8333, 0.1667, 0.1075], ["N", 0.1667, 0.6667, 0.1208], ["N", 0.3333, 1.0, 0.1208], ["N", 0.1667, 0.1667, 0.1208], ["N", 0.3333, 0.5, 0.1208], ["N", 0.5, 0.8333, 0.1208], ["N", 0.5, 0.3333, 0.1208], ["N", 0.6667, 0.6667, 0.1208], ["N", 0.8333, 1.0, 0.1208], ["N", 0.6667, 0.1667, 0.1208], ["N", 0.8333, 0.5, 0.1208], ["N", 0.0, 0.8333, 0.1208], ["N", 1.0, 0.3333, 0.1208], ["Ga", 0.1667, 0.6667, 0.1613], ["Ga", 0.3333, 1.0, 0.1613], ["Ga", 0.1667, 0.1667, 0.1613], ["Ga", 0.3333, 0.5, 0.1613], ["Ga", 0.5, 0.8333, 0.1613], ["Ga", 0.5, 0.3333, 0.1613], ["Ga", 0.6667, 0.6667, 0.1613], ["Ga", 0.8333, 1.0, 0.1613], ["Ga", 0.6667, 0.1667, 0.1613], ["Ga", 0.8333, 0.5, 0.1613], ["Ga", 0.0, 0.8333, 0.1613], ["Ga", 1.0, 0.3333, 0.1613], ["N", 0.0, 0.5, 0.1745], ["N", 0.1667, 0.8333, 0.1745], ["N", 0.0, 0.0, 0.1745], ["N", 0.1667, 0.3333, 0.1745], ["N", 0.3333, 0.6667, 0.1745], ["N", 0.3333, 0.1667, 0.1745], ["N", 0.5, 0.5, 0.1745], ["N", 0.6667, 0.8333, 0.1745], ["N", 0.5, 0.0, 0.1745], ["N", 0.6667, 0.3333, 0.1745], ["N", 0.8333, 0.6667, 0.1745], ["N", 0.8333, 0.1667, 0.1745], ["Ga", 0.0, 0.5, 0.215], ["Ga", 0.1667, 0.8333, 0.215], ["Ga", 0.0, 0.0, 0.215], ["Ga", 0.1667, 0.3333, 0.215], ["Ga", 0.3333, 0.6667, 0.215], ["Ga", 0.3333, 0.1667, 0.215], ["Ga", 0.5, 0.5, 0.215], ["Ga", 0.6667, 0.8333, 0.215], ["Ga", 0.5, 0.0, 0.215], ["Ga", 0.6667, 0.3333, 0.215], ["Ga", 0.8333, 0.6667, 0.215], ["Ga", 0.8333, 0.1667, 0.215], ["N", 0.1667, 0.6667, 0.2283], ["N", 0.3333, 1.0, 0.2283], ["N", 0.1667, 0.1667, 0.2283], ["N", 0.3333, 0.5, 0.2283], ["N", 0.5, 0.8333, 0.2283], ["N", 0.5, 0.3333, 0.2283], ["N", 0.6667, 0.6667, 0.2283], ["N", 0.8333, 1.0, 0.2283], ["N", 0.6667, 0.1667, 0.2283], ["N", 0.8333, 0.5, 0.2283], ["N", 0.0, 0.8333, 0.2283], ["N", 1.0, 0.3333, 0.2283], ["H", 0.3333, 1.0, 0.2494], ["H", 0.1667, 0.1667, 0.2494], ["H", 0.3333, 0.5, 0.2494], ["H", 0.5, 0.8333, 0.2494], ["H", 0.6667, 0.6667, 0.2494], ["H", 0.6667, 0.1667, 0.2494], ["H", 0.8333, 0.5, 0.2494], ["H", 0.0, 0.8333, 0.2494], ["H", 1.0, 0.3333, 0.2494], ["Nb", 0.7492, 0.5213, 0.7452], ["Si", 0.6755, 0.8854, 0.7026], ["O", 0.8383, 0.6428, 0.779], ["N", 0.7799, 0.2467, 0.7637], ["O", 0.4403, 0.9208, 0.615], ["N", 0.6925, 0.8446, 0.9623], ["O", 0.228, 0.5041, 0.8346], ["O", 0.3685, 0.171, 0.6989], ["O", 0.6661, 0.3182, 0.9606], ["O", 0.4758, 0.1249, 0.7683], ["N", 0.9673, 0.5043, 0.9603], ["Nb", 0.8231, 0.4834, 0.9406], ["O", 0.9197, 0.5244, 0.7399], ["Si", 0.7761, 0.1027, 0.8342], ["N", 0.4533, 0.2511, 0.8214], ["O", 0.9128, 0.538, 0.9024], ["Si", 0.6313, 0.8538, 0.7939], ["O", 0.3028, 0.8667, 0.6682], ["O", 0.9435, 0.1494, 0.6591], ["O", 0.2081, 0.0828, 0.916], ["O", 0.0612, 0.6162, 0.8488], ["O", 0.309, 0.6594, 0.9638], ["Nb", 0.9582, 0.3977, 0.761], ["O", 0.3864, 0.1922, 0.6208], ["O", 0.5125, 0.7156, 0.8111], ["Si", 0.6704, 0.9333, 0.8876], ["O", 0.3772, 0.0198, 0.8615], ["Nb", 0.0868, 0.9037, 0.9297], ["O", 0.9699, 0.8297, 0.7313], ["N", 0.7578, 0.882, 0.9102], ["O", 0.5551, 0.9205, 0.7764], ["Si", 0.6296, 0.7119, 0.626], ["Nb", 0.5462, 0.5583, 0.6902], ["O", 0.9806, 0.6157, 0.6177], ["O", 0.9212, 0.2354, 0.8252], ["Si", 0.2695, 0.2405, 0.6938], ["O", 0.7056, 0.9859, 0.7295], ["O", 0.4533, 0.6104, 0.916], ["Nb", 0.9791, 0.6749, 0.8139], ["O", 0.1838, 0.357, 0.9631], ["N", 0.5691, 0.384, 0.6682], ["N", 0.4937, 0.0139, 0.9621], ["O", 0.5518, 0.7248, 0.707], ["O", 0.5848, 0.4319, 0.7701], ["O", 0.2787, 0.2638, 0.7729], ["O", 0.3422, 0.2091, 0.9615], ["Nb", 0.9692, 0.3499, 0.9053], ["O", 0.177, 0.8301, 0.9], ["O", 0.7554, 0.254, 0.68], ["N", 0.9464, 0.759, 0.6718], ["O", 0.7265, 0.8106, 0.7753], ["Si", 0.5385, 0.2908, 0.6382], ["N", 0.3685, 0.4184, 0.6942], ["Nb", 0.5271, 0.1861, 0.847], ["O", 0.0371, 0.8615, 0.7928], ["Si", 0.0718, 0.1525, 0.641], ["Si", 0.3544, 0.2086, 0.9288], ["O", 0.7754, 0.1707, 0.6192], ["O", 0.6488, 0.3427, 0.8696], ["O", 0.6455, 0.3499, 0.7248], ["Si", 0.875, 0.7755, 0.7021], ["O", 0.0397, 0.3361, 0.7343], ["O", 0.7907, 0.2958, 0.9194], ["O", 0.1632, 0.194, 0.7207], ["Nb", 0.4448, 0.2598, 0.7825], ["O", 0.9368, 0.8091, 0.9044], ["O", 0.9546, 0.3743, 0.8679], ["N", 0.9933, 0.9871, 0.9563], ["O", 0.7794, 0.6962, 0.617], ["N", 0.7312, 0.6209, 0.715], ["N", 0.4769, 0.6121, 0.6091], ["N", 0.6548, 0.5735, 0.902], ["O", 0.5293, 0.1438, 0.6526], ["O", 0.96, 0.1822, 0.9138], ["O", 0.1177, 0.8467, 0.837], ["O", 0.1582, 0.4858, 0.9148], ["Nb", 0.6204, 0.0755, 0.75], ["O", 0.8229, 0.8872, 0.6971], ["Nb", 0.3493, 0.9737, 0.64], ["O", 0.1282, 0.2794, 0.6192], ["O", 0.6157, 0.6681, 0.6578], ["Nb", 0.8542, 0.0183, 0.9412], ["Nb", 0.435, 0.6552, 0.8467], ["O", 0.4297, 0.4948, 0.8654], ["Nb", 0.9685, 0.7633, 0.6346], ["N", 0.6107, 0.7821, 0.867], ["Nb", 0.7663, 0.1293, 0.6566], ["Nb", 0.5971, 0.1287, 0.9356], ["Nb", 0.7689, 0.7374, 0.8815], ["Nb", 0.2913, 0.5165, 0.9431], ["O", 0.1677, 0.8876, 0.6195], ["N", 0.8348, 0.6639, 0.8511], ["O", 0.5938, 0.9987, 0.906], ["Si", 0.476, 0.4976, 0.8972], ["O", 0.3757, 0.3528, 0.9138], ["O", 0.184, 0.1706, 0.665], ["O", 0.0111, 0.0023, 0.6232], ["N", 0.7797, 0.6296, 0.958], ["O", 0.6913, 0.8727, 0.6172], ["O", 0.1422, 0.8425, 0.9597], ["O", 0.7984, 0.1331, 0.9613], ["Nb", 0.0445, 0.4387, 0.8256], ["Nb", 0.835, 0.4999, 0.8648], ["O", 0.6618, 0.3711, 0.6166], ["O", 0.0816, 0.3526, 0.785], ["Nb", 0.6485, 0.6828, 0.943], ["O", 0.4837, 0.5409, 0.9633], ["N", 0.0425, 0.5659, 0.7947], ["Nb", 0.1111, 0.2338, 0.7554], ["O", 0.6511, 0.9562, 0.6748], ["O", 0.8436, 0.451, 0.8269], ["O", 0.7737, 0.0605, 0.8665], ["O", 0.3506, 0.7549, 0.8587], ["O", 0.9787, 0.0542, 0.7657], ["Nb", 0.2243, 0.8276, 0.8642], ["O", 0.6453, 0.1323, 0.8299], ["Nb", 0.9135, 0.8526, 0.7672], ["O", 0.5362, 0.0759, 0.7173], ["O", 0.4771, 0.1832, 0.9172], ["O", 0.7419, 0.9678, 0.8156], ["Nb", 0.5676, 0.2426, 0.6934]]}, "structure_after_r2scan": {"lattice_angstrom": [[9.567, 5.524, 0.0], [-9.567, 5.524, 0.0], [0.0, 0.0, 48.318]], "sites_fractional": [["Ga", 0.0017, 0.5191, 0.583], ["Ga", 0.177, 0.8394, 0.5815], ["Ga", 0.0037, 0.9992, 0.5808], ["Ga", 0.1567, 0.3239, 0.582], ["Ga", 0.3621, 0.6644, 0.5836], ["Ga", 0.3465, 0.1755, 0.5826], ["Ga", 0.495, 0.5094, 0.5793], ["Ga", 0.6715, 0.8418, 0.5804], ["Ga", 0.4974, 0.9957, 0.5802], ["Ga", 0.6693, 0.3379, 0.5785], ["Ga", 0.8227, 0.664, 0.5776], ["Ga", 0.8297, 0.1702, 0.5807], ["N", 0.183, 0.6728, 0.5709], ["N", 0.3362, 0.0067, 0.5675], ["N", 0.1724, 0.1645, 0.5685], ["N", 0.3173, 0.4868, 0.5661], ["N", 0.5062, 0.8367, 0.5664], ["N", 0.5029, 0.3437, 0.5675], ["N", 0.6675, 0.6744, 0.5646], ["N", 0.8411, 0.0075, 0.5678], ["N", 0.6615, 0.1657, 0.567], ["N", 0.835, 0.5045, 0.5661], ["N", 0.0018, 0.8301, 0.5686], ["N", 0.9963, 0.3423, 0.57], ["Ga", 0.1701, 0.6673, 0.5287], ["Ga", 0.3338, 0.0014, 0.5272], ["Ga", 0.1685, 0.167, 0.5277], ["Ga", 0.3305, 0.4984, 0.5268], ["Ga", 0.5004, 0.833, 0.5267], ["Ga", 0.4995, 0.3347, 0.5271], ["Ga", 0.6664, 0.6677, 0.5256], ["Ga", 0.8341, 0.0006, 0.5272], ["Ga", 0.6655, 0.1658, 0.5268], ["Ga", 0.8341, 0.5005, 0.5263], ["Ga", 0.0006, 0.8331, 0.5273], ["Ga", 0.0001, 0.3355, 0.5282], ["N", 0.0, 0.5, 0.5137], ["N", 0.1667, 0.8333, 0.5137], ["N", 0.0, 0.0, 0.5137], ["N", 0.1667, 0.3333, 0.5137], ["N", 0.3333, 0.6667, 0.5137], ["N", 0.3333, 0.1667, 0.5137], ["N", 0.5, 0.5, 0.5137], ["N", 0.6667, 0.8333, 0.5137], ["N", 0.5, 0.0, 0.5137], ["N", 0.6667, 0.3333, 0.5137], ["N", 0.8333, 0.6667, 0.5137], ["N", 0.8333, 0.1667, 0.5137], ["Ga", 0.0, 0.5, 0.4732], ["Ga", 0.1667, 0.8333, 0.4732], ["Ga", 0.0, 0.0, 0.4732], ["Ga", 0.1667, 0.3333, 0.4732], ["Ga", 0.3333, 0.6667, 0.4732], ["Ga", 0.3333, 0.1667, 0.4732], ["Ga", 0.5, 0.5, 0.4732], ["Ga", 0.6667, 0.8333, 0.4732], ["Ga", 0.5, 0.0, 0.4732], ["Ga", 0.6667, 0.3333, 0.4732], ["Ga", 0.8333, 0.6667, 0.4732], ["Ga", 0.8333, 0.1667, 0.4732], ["N", 0.1667, 0.6667, 0.4599], ["N", 0.3333, 1.0, 0.4599], ["N", 0.1667, 0.1667, 0.4599], ["N", 0.3333, 0.5, 0.4599], ["N", 0.5, 0.8333, 0.4599], ["N", 0.5, 0.3333, 0.4599], ["N", 0.6667, 0.6667, 0.4599], ["N", 0.8333, 1.0, 0.4599], ["N", 0.6667, 0.1667, 0.4599], ["N", 0.8333, 0.5, 0.4599], ["N", 0.0, 0.8333, 0.4599], ["N", 1.0, 0.3333, 0.4599], ["Ga", 0.1667, 0.6667, 0.4194], ["Ga", 0.3333, 1.0, 0.4194], ["Ga", 0.1667, 0.1667, 0.4194], ["Ga", 0.3333, 0.5, 0.4194], ["Ga", 0.5, 0.8333, 0.4194], ["Ga", 0.5, 0.3333, 0.4194], ["Ga", 0.6667, 0.6667, 0.4194], ["Ga", 0.8333, 1.0, 0.4194], ["Ga", 0.6667, 0.1667, 0.4194], ["Ga", 0.8333, 0.5, 0.4194], ["Ga", 0.0, 0.8333, 0.4194], ["Ga", 1.0, 0.3333, 0.4194], ["N", 0.0, 0.5, 0.4062], ["N", 0.1667, 0.8333, 0.4062], ["N", 0.0, 0.0, 0.4062], ["N", 0.1667, 0.3333, 0.4062], ["N", 0.3333, 0.6667, 0.4062], ["N", 0.3333, 0.1667, 0.4062], ["N", 0.5, 0.5, 0.4062], ["N", 0.6667, 0.8333, 0.4062], ["N", 0.5, 0.0, 0.4062], ["N", 0.6667, 0.3333, 0.4062], ["N", 0.8333, 0.6667, 0.4062], ["N", 0.8333, 0.1667, 0.4062], ["Ga", 0.0, 0.5, 0.3657], ["Ga", 0.1667, 0.8333, 0.3657], ["Ga", 0.0, 0.0, 0.3657], ["Ga", 0.1667, 0.3333, 0.3657], ["Ga", 0.3333, 0.6667, 0.3657], ["Ga", 0.3333, 0.1667, 0.3657], ["Ga", 0.5, 0.5, 0.3657], ["Ga", 0.6667, 0.8333, 0.3657], ["Ga", 0.5, 0.0, 0.3657], ["Ga", 0.6667, 0.3333, 0.3657], ["Ga", 0.8333, 0.6667, 0.3657], ["Ga", 0.8333, 0.1667, 0.3657], ["N", 0.1667, 0.6667, 0.3524], ["N", 0.3333, 1.0, 0.3524], ["N", 0.1667, 0.1667, 0.3524], ["N", 0.3333, 0.5, 0.3524], ["N", 0.5, 0.8333, 0.3524], ["N", 0.5, 0.3333, 0.3524], ["N", 0.6667, 0.6667, 0.3524], ["N", 0.8333, 1.0, 0.3524], ["N", 0.6667, 0.1667, 0.3524], ["N", 0.8333, 0.5, 0.3524], ["N", 0.0, 0.8333, 0.3524], ["N", 1.0, 0.3333, 0.3524], ["H", 0.3333, 1.0, 0.3313], ["H", 0.1667, 0.1667, 0.3313], ["H", 0.3333, 0.5, 0.3313], ["H", 0.5, 0.8333, 0.3313], ["H", 0.6667, 0.6667, 0.3313], ["H", 0.6667, 0.1667, 0.3313], ["H", 0.8333, 0.5, 0.3313], ["H", 0.0, 0.8333, 0.3313], ["H", 1.0, 0.3333, 0.3313], ["Ga", 0.9993, 0.4998, 0.9994], ["Ga", 0.1659, 0.8331, 0.9999], ["Ga", 0.0031, 0.9981, 0.9979], ["Ga", 0.1659, 0.3319, 0.0012], ["Ga", 0.3332, 0.6686, 0.003], ["Ga", 0.3367, 0.1695, 0.9985], ["Ga", 0.4962, 0.4997, 0.003], ["Ga", 0.6707, 0.8357, 0.9992], ["Ga", 0.4978, 0.9976, 0.9999], ["Ga", 0.6672, 0.33, 0.9999], ["Ga", 0.8283, 0.6596, 0.0003], ["Ga", 0.8284, 0.1629, 0.9994], ["N", 0.1646, 0.6674, 0.0135], ["N", 0.331, 0.0007, 0.0128], ["N", 0.1679, 0.1651, 0.0124], ["N", 0.3294, 0.4992, 0.015], ["N", 0.5033, 0.8335, 0.0134], ["N", 0.502, 0.3343, 0.013], ["N", 0.6655, 0.6674, 0.0141], ["N", 0.8379, 0.001, 0.0127], ["N", 0.6656, 0.1644, 0.0138], ["N", 0.8323, 0.4964, 0.014], ["N", 0.9968, 0.8297, 0.0123], ["N", 0.9971, 0.3308, 0.0123], ["Ga", 0.1655, 0.6668, 0.0539], ["Ga", 0.3331, 0.0004, 0.0533], ["Ga", 0.1668, 0.1658, 0.0532], ["Ga", 0.3326, 0.4997, 0.0548], ["Ga", 0.5016, 0.8342, 0.0538], ["Ga", 0.5006, 0.3329, 0.0536], ["Ga", 0.6671, 0.6677, 0.054], ["Ga", 0.8343, 0.0003, 0.0532], ["Ga", 0.6669, 0.1666, 0.0537], ["Ga", 0.833, 0.4994, 0.0538], ["Ga", 0.9994, 0.8331, 0.0532], ["Ga", 0.9989, 0.3329, 0.0532], ["N", 0.0, 0.5, 0.067], ["N", 0.1667, 0.8333, 0.067], ["N", 0.0, 0.0, 0.067], ["N", 0.1667, 0.3333, 0.067], ["N", 0.3333, 0.6667, 0.067], ["N", 0.3333, 0.1667, 0.067], ["N", 0.5, 0.5, 0.067], ["N", 0.6667, 0.8333, 0.067], ["N", 0.5, 0.0, 0.067], ["N", 0.6667, 0.3333, 0.067], ["N", 0.8333, 0.6667, 0.067], ["N", 0.8333, 0.1667, 0.067], ["Ga", 0.0, 0.5, 0.1075], ["Ga", 0.1667, 0.8333, 0.1075], ["Ga", 0.0, 0.0, 0.1075], ["Ga", 0.1667, 0.3333, 0.1075], ["Ga", 0.3333, 0.6667, 0.1075], ["Ga", 0.3333, 0.1667, 0.1075], ["Ga", 0.5, 0.5, 0.1075], ["Ga", 0.6667, 0.8333, 0.1075], ["Ga", 0.5, 0.0, 0.1075], ["Ga", 0.6667, 0.3333, 0.1075], ["Ga", 0.8333, 0.6667, 0.1075], ["Ga", 0.8333, 0.1667, 0.1075], ["N", 0.1667, 0.6667, 0.1208], ["N", 0.3333, 1.0, 0.1208], ["N", 0.1667, 0.1667, 0.1208], ["N", 0.3333, 0.5, 0.1208], ["N", 0.5, 0.8333, 0.1208], ["N", 0.5, 0.3333, 0.1208], ["N", 0.6667, 0.6667, 0.1208], ["N", 0.8333, 1.0, 0.1208], ["N", 0.6667, 0.1667, 0.1208], ["N", 0.8333, 0.5, 0.1208], ["N", 0.0, 0.8333, 0.1208], ["N", 1.0, 0.3333, 0.1208], ["Ga", 0.1667, 0.6667, 0.1613], ["Ga", 0.3333, 1.0, 0.1613], ["Ga", 0.1667, 0.1667, 0.1613], ["Ga", 0.3333, 0.5, 0.1613], ["Ga", 0.5, 0.8333, 0.1613], ["Ga", 0.5, 0.3333, 0.1613], ["Ga", 0.6667, 0.6667, 0.1613], ["Ga", 0.8333, 1.0, 0.1613], ["Ga", 0.6667, 0.1667, 0.1613], ["Ga", 0.8333, 0.5, 0.1613], ["Ga", 0.0, 0.8333, 0.1613], ["Ga", 1.0, 0.3333, 0.1613], ["N", 0.0, 0.5, 0.1745], ["N", 0.1667, 0.8333, 0.1745], ["N", 0.0, 0.0, 0.1745], ["N", 0.1667, 0.3333, 0.1745], ["N", 0.3333, 0.6667, 0.1745], ["N", 0.3333, 0.1667, 0.1745], ["N", 0.5, 0.5, 0.1745], ["N", 0.6667, 0.8333, 0.1745], ["N", 0.5, 0.0, 0.1745], ["N", 0.6667, 0.3333, 0.1745], ["N", 0.8333, 0.6667, 0.1745], ["N", 0.8333, 0.1667, 0.1745], ["Ga", 0.0, 0.5, 0.215], ["Ga", 0.1667, 0.8333, 0.215], ["Ga", 0.0, 0.0, 0.215], ["Ga", 0.1667, 0.3333, 0.215], ["Ga", 0.3333, 0.6667, 0.215], ["Ga", 0.3333, 0.1667, 0.215], ["Ga", 0.5, 0.5, 0.215], ["Ga", 0.6667, 0.8333, 0.215], ["Ga", 0.5, 0.0, 0.215], ["Ga", 0.6667, 0.3333, 0.215], ["Ga", 0.8333, 0.6667, 0.215], ["Ga", 0.8333, 0.1667, 0.215], ["N", 0.1667, 0.6667, 0.2283], ["N", 0.3333, 1.0, 0.2283], ["N", 0.1667, 0.1667, 0.2283], ["N", 0.3333, 0.5, 0.2283], ["N", 0.5, 0.8333, 0.2283], ["N", 0.5, 0.3333, 0.2283], ["N", 0.6667, 0.6667, 0.2283], ["N", 0.8333, 1.0, 0.2283], ["N", 0.6667, 0.1667, 0.2283], ["N", 0.8333, 0.5, 0.2283], ["N", 0.0, 0.8333, 0.2283], ["N", 1.0, 0.3333, 0.2283], ["H", 0.3333, 1.0, 0.2494], ["H", 0.1667, 0.1667, 0.2494], ["H", 0.3333, 0.5, 0.2494], ["H", 0.5, 0.8333, 0.2494], ["H", 0.6667, 0.6667, 0.2494], ["H", 0.6667, 0.1667, 0.2494], ["H", 0.8333, 0.5, 0.2494], ["H", 0.0, 0.8333, 0.2494], ["H", 1.0, 0.3333, 0.2494], ["Nb", 0.7782, 0.4874, 0.7419], ["Si", 0.6579, 0.825, 0.701], ["O", 0.8702, 0.6233, 0.7752], ["N", 0.7902, 0.1854, 0.7575], ["O", 0.4377, 0.9212, 0.6152], ["N", 0.705, 0.8367, 0.9596], ["O", 0.2544, 0.5044, 0.8371], ["O", 0.3708, 0.1041, 0.6792], ["O", 0.6812, 0.3142, 0.9615], ["O", 0.4945, 0.1001, 0.77], ["N", 0.9789, 0.5059, 0.9607], ["Nb", 0.8345, 0.4826, 0.941], ["O", 0.9484, 0.4841, 0.7397], ["Si", 0.8052, 0.122, 0.8294], ["N", 0.4714, 0.2471, 0.8201], ["O", 0.9306, 0.5357, 0.9029], ["Si", 0.661, 0.8482, 0.7947], ["O", 0.3163, 0.8306, 0.6668], ["O", 0.9218, 0.0909, 0.6571], ["O", 0.2224, 0.0834, 0.9162], ["O", 0.0866, 0.6257, 0.8522], ["O", 0.3182, 0.6656, 0.9644], ["Nb", 0.9697, 0.3249, 0.7484], ["O", 0.4098, 0.1899, 0.6206], ["O", 0.551, 0.717, 0.8147], ["Si", 0.7147, 0.9585, 0.8852], ["O", 0.4186, 0.0291, 0.862], ["Nb", 0.1043, 0.9041, 0.9311], ["O", 0.9855, 0.8008, 0.7284], ["N", 0.8363, 0.9373, 0.9035], ["O", 0.5638, 0.8916, 0.7776], ["Si", 0.6311, 0.7004, 0.6272], ["Nb", 0.5594, 0.5049, 0.6879], ["O", 0.9818, 0.6087, 0.6161], ["O", 0.9537, 0.2574, 0.8207], ["Si", 0.2823, 0.1851, 0.6858], ["O", 0.6667, 0.9232, 0.7267], ["O", 0.4551, 0.6017, 0.9167], ["Nb", 0.0263, 0.6816, 0.8122], ["O", 0.1891, 0.361, 0.9633], ["N", 0.5999, 0.3556, 0.6682], ["N", 0.5059, 0.0094, 0.962], ["O", 0.5488, 0.661, 0.7063], ["O", 0.616, 0.405, 0.7669], ["O", 0.3018, 0.2264, 0.7659], ["O", 0.3591, 0.2062, 0.9614], ["Nb", 0.9828, 0.3596, 0.9055], ["O", 0.1856, 0.8429, 0.8982], ["O", 0.7544, 0.1793, 0.6808], ["N", 0.9608, 0.7522, 0.6696], ["O", 0.7505, 0.7959, 0.7769], ["Si", 0.5642, 0.2706, 0.6369], ["N", 0.3834, 0.3587, 0.6929], ["Nb", 0.5597, 0.1968, 0.8454], ["O", 0.0612, 0.8567, 0.7902], ["Si", 0.0589, 0.1244, 0.6381], ["Si", 0.3718, 0.204, 0.9287], ["O", 0.7829, 0.1451, 0.6174], ["O", 0.6801, 0.3592, 0.8668], ["O", 0.6767, 0.3195, 0.7206], ["Si", 0.8848, 0.7487, 0.7005], ["O", 0.0362, 0.2562, 0.721], ["O", 0.8016, 0.2998, 0.9196], ["O", 0.1871, 0.1199, 0.7137], ["Nb", 0.467, 0.2413, 0.7805], ["O", 0.9313, 0.7761, 0.9158], ["O", 0.9705, 0.3748, 0.8674], ["N", 0.0084, 0.9937, 0.9574], ["O", 0.7797, 0.6918, 0.6161], ["N", 0.7528, 0.5853, 0.7123], ["N", 0.4827, 0.6179, 0.6085], ["N", 0.6676, 0.5814, 0.9068], ["O", 0.5636, 0.123, 0.6485], ["O", 0.9844, 0.2042, 0.917], ["O", 0.1683, 0.8577, 0.8339], ["O", 0.1712, 0.4996, 0.9147], ["Nb", 0.6129, 0.0302, 0.7487], ["O", 0.8156, 0.8473, 0.6984], ["Nb", 0.3489, 0.962, 0.6445], ["O", 0.1077, 0.256, 0.618], ["O", 0.6134, 0.6249, 0.6563], ["Nb", 0.8698, 0.0185, 0.9405], ["Nb", 0.4681, 0.6651, 0.8496], ["O", 0.4623, 0.5028, 0.8664], ["Nb", 0.9737, 0.7588, 0.6325], ["N", 0.6392, 0.7928, 0.8702], ["Nb", 0.7417, 0.0568, 0.6512], ["Nb", 0.617, 0.1254, 0.9366], ["Nb", 0.7944, 0.7494, 0.8863], ["Nb", 0.2957, 0.5215, 0.9435], ["O", 0.1755, 0.8807, 0.6207], ["N", 0.8638, 0.6862, 0.857], ["O", 0.6354, 0.0041, 0.9076], ["Si", 0.4923, 0.4971, 0.8988], ["O", 0.3966, 0.3478, 0.9134], ["O", 0.1782, 0.1425, 0.6594], ["O", 0.0057, 0.9781, 0.62], ["N", 0.7769, 0.6087, 0.9623], ["O", 0.6927, 0.8685, 0.6212], ["O", 0.1579, 0.8446, 0.9611], ["O", 0.804, 0.1291, 0.9608], ["Nb", 0.0766, 0.4574, 0.8293], ["Nb", 0.867, 0.5195, 0.8647], ["O", 0.6861, 0.3601, 0.6156], ["O", 0.1051, 0.3158, 0.7705], ["Nb", 0.6496, 0.6567, 0.9462], ["O", 0.4791, 0.5295, 0.9651], ["N", 0.1147, 0.5952, 0.7988], ["Nb", 0.1356, 0.1851, 0.7454], ["O", 0.6294, 0.8883, 0.6728], ["O", 0.8804, 0.4822, 0.8255], ["O", 0.7909, 0.0816, 0.8622], ["O", 0.3755, 0.7582, 0.8608], ["O", 0.9978, 0.0232, 0.7589], ["Nb", 0.2581, 0.8425, 0.8642], ["O", 0.6776, 0.1549, 0.8242], ["Nb", 0.9264, 0.8169, 0.7648], ["O", 0.5167, 0.0466, 0.7172], ["O", 0.4959, 0.1791, 0.9176], ["O", 0.7731, 0.9813, 0.813], ["Nb", 0.5955, 0.1972, 0.6904]]}, "definitions": "The barrier for holes is the channel's valence edge less the insulator's, and that for electrons is the insulator's conduction edge less the channel's. By our own rule, the glass's valence edge passes over one filled level for every 20 anions, which in oxides usually puts it 0.2 to 0.7 eV under the highest, and with nitrogen can put it further. Its conduction edge passes over up to as many empty levels that are spread over fewer than ten atoms.", "run_times": ["r²SCAN and HSE06 on the channel's crystal (4 atoms): 11 s on 16 vCPUs (Intel Xeon).", "melt, quench and vibrations of the glass with PET-MAD, 6 runs (107 atoms): 812 to 2,310 s each on 4 vCPUs (AMD EPYC, Intel Xeon).", "r²SCAN relaxation of the glass in the DFT code, 6 runs (107 atoms): 231 to 570 s each on 16 vCPUs (AMD EPYC, Intel Xeon).", "levels of the glass in the DFT code, once with HSE06 and twice with dielectric-dependent PBE0, 6 runs (107 atoms): 359 to 944 s each on 16 vCPUs (AMD EPYC, Intel Xeon).", "melt and quench of the insulator on the channel with PET-MAD, 10 runs (289 atoms): 555 to 2,943 s each on 16 vCPUs (AMD EPYC, Intel Xeon).", "r²SCAN relaxation of the stack in the DFT code, 10 runs (379 atoms): 423 to 1,309 s each on 16 vCPUs (AMD EPYC, Intel Xeon)."]}